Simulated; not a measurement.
{"formula": "AgBSe2", "space_group": "P-1", "property": "relaxed structure and formation energy", "method": {"name": "r²SCAN+rVV10", "program": "dft"}, "notes": ["A learned potential took the relaxation's first steps, and DFT finished it. No distortion of lower symmetry was looked for, except any that an order of spins or orbitals brings, so the crystal may be unstable against one.", "The hull is built from a list of measured and predicted phases of these elements, in the same method. Most of those were relaxed by a learned potential and then loosely by DFT, which in a few left the potential's cell as it was.", "In our tests the cohesive energies of 22 transition metals missed by 0.4 eV per atom on average, and a compound carries its elements' errors in proportion.", "A label such as Se1 counts that element's sites, in the structure's order.", "The formation energy is relative to fcc Ag, α-rhombohedral B and trigonal Se.", "r²SCAN+rVV10 puts Cu's and Ag's filled d levels too high, so such a compound's gap is typically 0.6 to 1.1 eV too narrow, and can close."], "structure": {"cell": {"a": 5.354, "b": 5.692, "c": 6.169, "alpha": 93.74, "beta": 90.78, "gamma": 100.59}, "sites": [["Ag", "2i", 0.1284, 0.3733, 0.1389], ["B", "2i", 0.1253, 0.1866, 0.5978], ["Se", "2i", 0.2178, -0.0046, 0.3367], ["Se", "2i", 0.3028, 0.4732, 0.7438]], "relaxed_in": "r²SCAN+rVV10", "before_relaxation": {"source": "a calculated one from the Alexandria database", "space_group": "P-1", "cell": {"a": 5.179, "b": 6.187, "c": 6.753, "alpha": 94.42, "beta": 91.98, "gamma": 101.83}, "sites": [["Ag", "2i", 0.1391, 0.3905, 0.1355], ["B", "2i", 0.118, 0.1704, 0.6071], ["Se", "2i", 0.2105, 0.0477, 0.3411], ["Se", "2i", 0.2885, 0.4378, 0.7588]]}}, "values": {"formation_energy_eV_per_atom": -0.046, "energy_above_hull_meV_per_atom": 126, "cohesive_energy_eV_per_atom": 3.76, "band_gap_eV": 1.46, "gap_is_direct": false, "least_direct_gap_eV": 1.72, "density_g_per_cm3": 4.98, "volume_Å3_per_atom": 23.04, "magnetic_order": "none", "dimensions_of_bonding": 3, "is_polar": false, "nearest_neighbours_Å": {"B–Se": 1.89, "Ag–Se": 2.65}, "neighbours": {"Ag": "4 Se (3 at 2.65 to 2.71 and 1 at 3.07 Å), 1 Ag at 2.81 Å and 1 B at 3.09 Å [2 more B at 3.40 to 3.43 Å]", "B": "3 Se (1 at 1.89 and 2 at 2.00 Å) and 1 Ag at 3.09 Å", "Se1": "2 B at 2.00 Å (78° apart) and 1 Ag at 2.65 Å", "Se2": "1 B at 1.89 Å and 3 Ag (1 at 2.68, 1 at 2.71 and 1 at 3.07 Å)"}, "lowest_mixture_of_other_formulas": [{"formula": "BSe", "space_group": "C2/m", "share_of_atoms": 0.5, "formation_energy_eV_per_atom": -0.238, "structure_is_from": "our own calculations"}, {"formula": "AgSe2", "space_group": "Pa-3", "share_of_atoms": 0.25, "formation_energy_eV_per_atom": -0.088, "structure_is_by_analogy": true}, {"formula": "Ag2Se", "space_group": "P2_12_12_1", "share_of_atoms": 0.25, "formation_energy_eV_per_atom": -0.125, "structure_is_from": "the Materials Project"}], "energy_above_that_mixture_meV_per_atom": 126}, "notes_on_the_results": {"notes": ["Through its 4 Se, Ag shares edges with 2 Ag, and corners with 2 Ag (Ag–Se–Ag 136°) and 5 B. Through its 3 Se, B shares an edge with 1 B, and corners with 5 Ag.", "Another structure of this formula, one built by analogy with a form of CuBSe₂, in space group I-42d, lies 81 meV per atom below the crystal. That structure has a formation energy of −0.127 eV per atom and 18.8 Å³ per atom, and is listed with 8 atoms in its primitive cell. On its own mesh of k-points, that structure's gap is 2.0 eV in r²SCAN+rVV10.", "No moments survive from a start with parallel spins.", "The band gap is indirect, from a point near k = (0.39, 0.06, 0.42) to a point near k = (0.04, −0.14, 0.12). The least direct gap lies at Γ. Here k is in the reciprocal axes of the conventional cell."], "on_the_method": {"known_error": "On compounds with a large volume per atom in our tests, it missed measured formation enthalpies by 0.06 eV per atom and volumes by 1.7% on average. Its competing phases and elements may have used any of our builds. Put on one zero, their energies agreed within 0.13 meV per atom in nine of ten, but about one magnetic run in fifty ended in another state."}}, "run_times": {"relaxation_and_ground_state": ["The learned potential PET-MAD, first guess at the structure, which DFT may not use (8 atoms): 14 s on 4 vCPUs (Intel Xeon).", "r²SCAN+rVV10 single point (8 atoms, 60 k-points, spin-polarised): 21 s on 4 vCPUs (AMD EPYC).", "r²SCAN+rVV10 single point (8 atoms, 210 k-points): 14 s on 16 vCPUs (Intel Xeon).", "r²SCAN+rVV10 relaxation, 2 runs (8 atoms): 7 s (48 k-points, 2 steps) and 14 s (60 k-points, 11 steps) on 16 vCPUs (Intel Xeon).", "r²SCAN+rVV10 single point with band energies (8 atoms, 48 k-points, bands at 149 k-points): 14 s on 16 vCPUs (Intel Xeon).", "r²SCAN+rVV10 single point with band energies, 2 runs (8 atoms, 48 k-points): 12 s (bands at 15 k-points) and 14 s (bands at 37 k-points) on 4 vCPUs (AMD EPYC).", "Together these used 17 vCPU-minutes."]}}